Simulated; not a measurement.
{"formula": "Sr3MgPt8", "space_group": "R3m", "property": "optical response and colour of a metal", "method": {"name": "r²SCAN", "program": "dft", "known_error": "In our tests on 21 metals, its reflectance near 633 nm missed the measured one by 4 percentage points in the median, but by 19 to 28 in copper, TiN and AuAl₂, and in an earlier test by 38 in VN."}, "notes": ["The spectrum is that of independent particles, without local fields or spin–orbit coupling. The free electrons' damping isn't calculated, but taken as 0.1 eV. The transitions between bands are smeared by 0.1 eV, and their lifetimes, which would smooth peaks and dips, are left out.", "A reflectance is a flat surface's at normal incidence, and the colour is that of its mirror reflection in daylight. They and ε are means over polarisations. The film is free-standing and has that mean ε, and the sunlight is AM1.5G. The sphere is far smaller than the wavelength, and a value for a range is a mean over photon energy.", "The lowest plasmon is taken as the first energy at which ε₁ rises through zero with an ε₂ under 2, or under 5 if that zero is sharp. The strongest peak of energy loss can lie far higher. Over 8 eV ε₁ often grazes zero, so the plasmon can be many eV wide, and another zero could have counted. Its energy hasn't been tested against measurement."], "structure": {"cell": {"a": 5.464, "c": 26.777}, "sites": [["Sr", "3a", 0, 0, 0], ["Sr", "3a", 0, 0, 0.1265], ["Sr", "3a", 0, 0, 0.5043], ["Mg", "3a", 0, 0, 0.6287], ["Pt", "3a", 0, 0, 0.3134], ["Pt", "3a", 0, 0, 0.8141], ["Pt", "9b", 0.1655, 0.8345, 0.8995], ["Pt", "9b", 0.1687, 0.8313, 0.3951]], "relaxed_in": "r²SCAN", "starting_structure": "a calculated one from the Alexandria database"}, "values": {"unscreened_plasma_energy_of_free_electrons_eV": 3.99, "least_unscreened_plasma_energy_over_polarisations_eV": 3.92, "polarisation_of_plasmon_and_onset": "none, as they are those of the mean ε", "lowest_plasmon_eV": 22.81, "interband_onset_eV": null, "reflectance_percent": {"450 nm": 53, "550 nm": 58, "633 nm": 61, "650 nm": 61}, "permittivity_at_633_nm": {"ε1": -6.8, "ε2": 19}, "interband_ε2": {"0.5 eV": 65, "0.75 eV": 39, "1 eV": 23, "1.25 eV": 29, "1.5 eV": 31, "2 eV": 19, "3 eV": 10, "5 eV": 5.6}, "plasmonic_quality_−ε1/ε2_at_633_nm": 0.35, "colour_CIELAB": {"L*": 80, "a*": 1, "b*": 5, "C*": 5}, "sunlight_absorbed_by_an_opaque_piece_percent": 39, "daylight_through_a_10_nm_film_percent": 27, "width_of_hyperbolic_range_eV": 0.0, "absorption_of_a_small_sphere_in_water_um2_per_um3": {"400 to 700 nm": 19, "700 to 1350 nm": 5.0}, "mean_interband_ε2_from_800_to_2500_nm": 35}, "ground_state": {"method": "r²SCAN", "program": "dft", "energy_above_hull_meV_per_atom": 34, "magnetic_order": "none"}, "notes_on_the_results": {"notes": ["The free electrons' plasma energy is 3.99 eV (4.0 across c and 3.9 along c). The mean ε₁ first rises through zero at 1.11 eV, but with an ε₂ of 25 that is too damped to count as a plasmon. The lowest zero that is sharp, or has little loss, is the plasmon at 22.81 eV.", "Up to 8 eV, the mean ε₂ of the transitions between bands has a local peak of 36 at 1.4 eV. It is already over 1 at 0.3 eV, the lowest energy that is looked at, so no onset is given. A clear window, in which it stays under 1 just above the plasmon, is looked for only where the plasmon lies under 5 eV.", "The absorption of a small sphere of it in water has no strong, clear peak between 0.5 and 5 eV, but rises to 66 μm² per μm³ by 5 eV. The sphere's plasmon needs ε₁ near −3.5 and a small ε₂.", "From 4.70 eV to 4.98 eV, ε₁ is negative for one polarisation and positive for another, and that is the widest of several such stretches. But to count as hyperbolic it has to be larger in size than ε₂ in both, and no such range is 0.05 eV wide. Within that stretch it comes nearest at 4.84 eV, where ε is −0.13 + 5.8i across c and 0.18 + 5.6i along c."]}, "run_times": {"this_property": ["r²SCAN single point with independent-particle optics (12 atoms, 256 k-points, 215 bands, k·p interpolation between the k-points): 2.6 min on 4 vCPUs (AMD EPYC)."]}}